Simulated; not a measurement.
{"formula": "LiMo2SbO8", "space_group": "C2/c", "property": "orbital make-up of the electronic states", "method": {"name": "r²SCAN, with Löwdin's projections of the states", "program": "our DFT code", "known_error": "In our tests on 61 crystals, our DFT code and VASP agreed within 0.05 eV on a centre and 1 point on a share nine times in ten, but another choice of orbitals often changes a share by 10 to 60% of itself, and typically moves a centre by 0.1 eV, or by 0.3 for an early metal's d and 0.7 for a metal's p."}, "notes": ["Our DFT code projects the states on free atoms' orbitals, made orthogonal by Löwdin's method, and our own script averages over energy, so counts and shares are approximate.", "A shell's centre is the mean energy of the middle 80% of its filled states, over all its element's atoms, and its marks are the means around their 10% and 90% points. Its count includes its share of the bonds, so a formally empty shell has one too.", "What a shell has below the lowest energy that is counted, as in the 2s bands of N, O and F, is left out, so its count can be short.", "Energies are from the valence-band top, and states are counted down to −12 eV, or −17 for Sb 5s. A shell may have gaps between its marks, so its centre is a mean and needn't be a level. Weight in a distant band can pull a mark far out, and the centre too.", "The shares of the highest filled and the lowest empty state are means over any states that are degenerate with them. Those within 0.3 eV can differ, since a flatter band nearby can outweigh that state.", "The rest of the states lies in shells that aren't named, such as most elements' outer s, or in no orbital, as between the atoms. Most metals' empty p shells aren't projected on, so their neighbours' counts and shares take in part of that weight.", "These states are calculated without spin–orbit coupling, which would split Sb 5p.", "The remaining notes are on the crystal's structure and ground state.", "The gap in r²SCAN is typically 20 to 30% too narrow, by our tests."], "structure": {"cell": {"a": 21.672, "b": 4.943, "c": 5.56, "beta": 100.37}, "sites": [["Li", "4c", 0.25, 0.25, 0], ["Mo", "8f", 0.1387, 0.2481, 0.2825], ["Sb", "4e", 0, 0.69, 0.25], ["O", "8f", 0.0526, 0.4097, 0.1175], ["O", "8f", 0.1048, 0.0454, 0.487], ["O", "8f", 0.1612, 0.4542, 0.9551], ["O", "8f", 0.2102, 0.0931, 0.2811]], "relaxed_in": "r²SCAN", "starting_structure": "a calculated one from the Materials Project"}, "values": {"filled_shells": {"Mo 4d": {"electrons_per_atom": 3.3, "centre_eV": -4.89, "lower_mark_eV": -6.4, "upper_mark_eV": -3.0}, "Sb 5s": {"electrons_per_atom": 1.6, "centre_eV": -5.9, "lower_mark_eV": -9.1, "upper_mark_eV": -0.5}, "Sb 5p": {"electrons_per_atom": 1.4, "centre_eV": -3.55, "lower_mark_eV": -6.0, "upper_mark_eV": -0.5}, "O 2p": {"electrons_per_atom": 4.8, "centre_eV": -3.24, "lower_mark_eV": -5.9, "upper_mark_eV": -1.4}}, "shares_within_0.3_eV_of_the_valence_band_top_percent": {"O 2p": 54, "Sb 5s": 22, "Sb 5p": 20, "Mo 4d": 2, "the rest": 2}, "shares_within_0.3_eV_of_the_conduction_band_bottom_percent": {"Mo 4d": 64, "O 2p": 30, "Sb 5p": 1, "the rest": 5}, "shares_of_the_highest_filled_state_percent": {"O 2p": 52, "Sb 5s": 25, "Sb 5p": 20, "Mo 4d": 1, "the rest": 2}, "shares_of_the_lowest_empty_state_percent": {"Mo 4d": 66, "O 2p": 27, "Sb 5p": 2, "the rest": 5}}, "ground_state": {"method": "r²SCAN", "program": "our DFT code", "energy_above_hull_meV_per_atom": 6, "magnetic_order": "none"}, "run_times": {"this_property": ["Our DFT code, r²SCAN single point with density of states (24 atoms, 5×5×5 k-mesh, 1,440-point k-mesh for the density of states): 82 s on 16 vCPUs (AMD EPYC)."]}}